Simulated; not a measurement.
{"formula": "Sr6Bi2Al12O27", "space_group": "R3", "property": "refractive index and optical absorption", "method": {"name": "r²SCAN with spin–orbit coupling, by independent particles, with the shift that would give HSE06's gap without the coupling, and without excitons, local fields or phonons", "program": "dft", "known_error": "In our tests it missed 15 measured gaps of compounds of Tl, Pb or Bi by 0.4 eV on average, mostly too low, and eight refractive indices were 4% too high."}, "notes": ["Each transition is smeared by 0.1 eV, which limits how well an onset is placed.", "The remaining notes are on the crystal's structure and ground state.", "With spin–orbit coupling a gap in r²SCAN is usually too narrow, so it needn't be nearer the real one than the gap without."], "caution": "The crystal's structure or ground state is in some doubt; see the notes after the results.", "structure": {"cell": {"a": 17.777, "c": 7.138}, "sites": [["Sr", "9b", 0.0815, 0.5201, 0], ["Sr", "9b", 0.1923, 0.7762, 0.8184], ["Bi", "3a", 0, 0, 0.0124], ["Bi", "3a", 0, 0, 0.4345], ["Al", "9b", 0.0202, 0.2809, 0.9578], ["Al", "9b", 0.0721, 0.686, 0.1866], ["Al", "9b", 0.0775, 0.878, 0.7805], ["Al", "9b", 0.1959, 0.0772, 0.7059], ["O", "9b", 0.0138, 0.7322, 0.2828], ["O", "9b", 0.0287, 0.1475, 0.6342], ["O", "9b", 0.0554, 0.593, 0.3053], ["O", "9b", 0.062, 0.3841, 0.8606], ["O", "9b", 0.0765, 0.5147, 0.6252], ["O", "9b", 0.0912, 0.0027, 0.2268], ["O", "9b", 0.1303, 0.391, 0.5082], ["O", "9b", 0.1499, 0.1226, 0.8608], ["O", "9b", 0.1836, 0.7649, 0.1881]], "relaxed_in": "r²SCAN", "starting_structure": "a calculated one from the Materials Project"}, "values": {"refractive_index_at_long_wavelengths": 1.75, "electronic_permittivity": 3.07, "refractive_index_at_589_nm": 1.78, "refractive_index_at_589_nm_by_polarisation": {"across c": 1.78, "along c": 1.79}, "birefringence_at_long_wavelengths": 0.013, "birefringence_at_589_nm": 0.011, "abbe_number": 34, "onset_of_direct_absorption_at_1_per_μm_eV": 4.65, "onset_above_band_gap_eV": 0.44, "onset_of_direct_absorption_at_10_per_μm_eV": 4.77, "direct_absorption_at_589_nm_per_μm": 0, "efficiency_of_an_ideal_solar_cell_0.5_μm_thick_by_direct_absorption_percent": 0.0}, "ground_state": {"method": "r²SCAN", "program": "dft", "energy_above_hull_meV_per_atom": 0, "magnetic_order": "none"}, "notes_on_the_results": {"notes": ["Every transition is moved up by 0.74 eV, which without the coupling would make the least direct gap 4.76 eV, as in HSE06. The coupling narrows r²SCAN's least direct gap by 0.55 eV, to 3.47 eV, which the shift makes 4.21 eV. It narrows r²SCAN's band gap by 0.55 eV, and the same change turns the 4.76 eV in HSE06 into 4.21 eV.", "Direct absorption that is under 1 per μm, but can still matter in a thick piece, begins at the least direct gap of 4.21 eV.", "Some polarisation reaches 1 per μm at 4.64 eV, and at 4.78 eV all of them do, a spread of 0.14 eV. By axis, it is first reached at 4.64 eV across c and 4.78 eV along c.", "Up to 11 eV, the mean ε₂, smoothed by 0.1 eV, has peaks of 1.5 at 5.2 eV, 2.0 at 6.5 eV and 2.1 at 7.6 eV.", "Without the coupling, by the same functional and shift, absorption would reach 1 per μm at 5.20 eV, which is 0.44 eV above its band gap of 4.76 eV; the spread between polarisations would be 0.45 eV; the index at 589 nm would be 1.77; the Abbe number would be 38.2; a film's efficiency would be 0.0%.", "The remaining notes are on the crystal's structure and ground state.", "The ground state's band edges weren't searched for again with spin–orbit coupling, so its gap with that may be too wide.", "Without spin–orbit coupling, a wide gap in r²SCAN of an oxide of Bi is typically within about 10% of the measured edge of absorption."]}, "run_times": {"this_property": ["r²SCAN single point (47 atoms, 16 k-points): 32 s on 4 vCPUs (AMD EPYC).", "HSE06 single point with band energies (47 atoms, 3×3×3 k-mesh, bands at 3 k-points): 68 s on 32 vCPUs (AMD EPYC).", "r²SCAN+SOC single point with band energies (47 atoms, 16 k-points, with a search for the band edges over many further k-points): 51 s on 16 vCPUs (AMD EPYC).", "r²SCAN+SOC single point with independent-particle optics (47 atoms, 54 k-points, 432-point k-mesh for the optics, 626 bands): 21 min on 16 vCPUs (AMD EPYC).", "r²SCAN single point with independent-particle optics, 2 runs (47 atoms, 313 bands): 68 s (32 k-points, k·p interpolation between the k-points) and 4.1 min (54 k-points, 432-point k-mesh for the optics) on 16 vCPUs (AMD EPYC).", "Together these used 7.9 vCPU-hours."]}}